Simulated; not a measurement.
{"formula": "CsSb", "space_group": "P2_12_12_1", "property": "orbital make-up of the electronic states", "method": {"name": "r²SCAN+rVV10, with Löwdin's projections of the states", "program": "our DFT code", "known_error": "In our tests on 61 crystals, our DFT code and VASP agreed within 0.05 eV on a centre and 1 point on a share nine times in ten, but another choice of orbitals often changes a share by 10 to 60% of itself, and typically moves a centre by 0.1 eV, or by 0.3 for an early metal's d and 0.7 for a metal's p."}, "notes": ["Our DFT code projects the states on free atoms' orbitals, made orthogonal by Löwdin's method, and our own script averages over energy, so counts and shares are approximate.", "A shell's centre is the mean energy of the middle 80% of its filled states, over all its element's atoms, and its marks are the means around their 10% and 90% points. Its count includes its share of the bonds, so a formally empty shell has one too.", "Energies are from the valence-band top, and states are counted down to −17 eV. A shell may have gaps between its marks, so its centre is a mean and needn't be a level. Weight in a distant band can pull a mark far out, and the centre too.", "The shares of the highest filled and the lowest empty state are means over any states that are degenerate with them. Those within 0.3 eV can differ, since a flatter band nearby can outweigh that state.", "The rest of the states lies in shells that aren't named, such as most elements' outer s, or in no orbital, as between the atoms. Most metals' empty p shells aren't projected on, so their neighbours' counts and shares take in part of that weight.", "The empty d shell of Cs isn't projected on, so the other atoms' shares take in part of that weight.", "These states are calculated without spin–orbit coupling, which would split Cs 5p and Sb 5p.", "The remaining notes are on the crystal's structure and ground state.", "Without spin–orbit coupling, a narrow gap in r²SCAN+rVV10 of a compound of Sb, Te, Hg or Tl can be too wide as well as too narrow."], "values": {"filled_shells": {"Cs 5p": {"electrons_per_atom": 6.0, "centre_eV": -9.65, "lower_mark_eV": -10.1, "upper_mark_eV": -9.2}, "Sb 5s": {"electrons_per_atom": 1.7, "centre_eV": -8.64, "lower_mark_eV": -10.8, "upper_mark_eV": -5.6}, "Sb 5p": {"electrons_per_atom": 3.9, "centre_eV": -1.76, "lower_mark_eV": -5.3, "upper_mark_eV": -0.4}}, "shares_within_0.3_eV_of_the_valence_band_top_percent": {"Sb 5p": 89, "Sb 5s": 1, "the rest": 10}, "shares_within_0.3_eV_of_the_conduction_band_bottom_percent": {"Sb 5p": 54, "Sb 5s": 12, "the rest": 34}, "shares_of_the_highest_filled_state_percent": {"Sb 5p": 90, "the rest": 10}, "shares_of_the_lowest_empty_state_percent": {"Sb 5p": 51, "Sb 5s": 13, "the rest": 35}}, "structure": {"cell": {"a": 7.356, "b": 7.591, "c": 13.254}, "sites": [["Cs", "4a", 0.0921, 0.106, 0.4154], ["Cs", "4a", 0.1757, 0.3264, 0.7782], ["Sb", "4a", 0.091, 0.564, 0.528], ["Sb", "4a", 0.1783, 0.1744, 0.1159]], "relaxed_in": "r²SCAN+rVV10", "starting_structure": "a measured one from the Crystallography Open Database"}, "ground_state": {"method": "r²SCAN+rVV10", "program": "our DFT code", "energy_above_hull_meV_per_atom": 0, "magnetic_order": "none"}, "notes_on_the_results": {"notes": ["The highest energy at which Cs 5p holds most of the states is −9.02 eV, with no empty range between that and the next filled states."]}, "run_times": {"this_property": ["Our DFT code, r²SCAN+rVV10 single point with density of states (16 atoms, 48 k-points, 320-point k-mesh for the density of states): 2.0 min on 16 vCPUs (AMD EPYC)."]}}